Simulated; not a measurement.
{"formula": "WMn3B4", "space_group": "Pm", "property": "Bader charges", "method": {"name": "r²SCAN, with Bader's analysis of the density", "program": "our DFT code", "known_error": "In our tests on over 100 crystals, our DFT code's and VASP's mean charges of an element differed by 0.01 e in the median, and by about 0.3 e at most, in perchlorates, where our DFT code's match a calculation with all the electrons."}, "notes": ["Sites are numbered by element in the order of the structure's list, and are given only where an element's atoms differ by 0.05 e or more.", "A Bader charge is not an oxidation state: in a salt it's usually smaller, and in an alloy it also counts how the atoms share the space.", "Our own script averages the atoms' charges, and gives any maximum of the density on a bond between two like atoms of a non-metal or metalloid to those atoms.", "Electrons between the atoms, as in an electride, count as an atom's unless the density has a maximum there.", "The values leave out spin–orbit coupling.", "The remaining notes are on the crystal's structure and ground state.", "r²SCAN can give a metal moments that are too large, or that the real one lacks, and can choose the wrong order."], "values": {"mean_charges_e": {"W": 0.85, "Mn": 0.72, "B": -0.75}, "charges_of_unlike_sites_e": {"B1": -0.71, "B2": -0.72, "B3": -0.79, "B4": -0.79}, "mean_basin_volumes_Å3": {"W": 12.7, "Mn": 9.1, "B": 8.1}}, "structure": {"cell": {"a": 4.282, "b": 2.997, "c": 5.645, "beta": 90.34}, "sites": [["W", "1a", 0, 0, 0], ["Mn", "1a", 0.2521, 0, 0.4985], ["Mn", "1b", 0.4949, 0.5, 0.1523], ["Mn", "1b", 0.7514, 0.5, 0.6476], ["B", "1a", 0.4946, 0, 0.852], ["B", "1a", 0.7574, 0, 0.3655], ["B", "1b", 0.2789, 0.5, 0.7826], ["B", "1b", 0.9787, 0.5, 0.3024]], "relaxed_in": "r²SCAN", "starting_structure": "a calculated one from the Materials Project"}, "ground_state": {"method": "r²SCAN", "program": "our DFT code", "energy_above_hull_meV_per_atom": 16, "magnetic_order": "ferromagnetic"}, "run_times": {"this_property": ["Our DFT code, r²SCAN single point with Bader charges (8 atoms, 1,152 k-points, spin-polarised): 45 s on 16 vCPUs (AMD EPYC)."]}}